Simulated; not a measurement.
{"formula": "Hf4GaSb", "space_group": "P4/mcc", "property": "plasma frequency and Fermi velocity", "method": {"name": "r²SCAN", "program": "The DFT code and BoltzTraP2 26.3.1", "known_error": "In our tests on 28 metals, its plasma frequencies missed the measured ones by 13% in the median and were mostly too high, most of all in the magnets Fe and FeSn, at 1.7 and 2.6 times the measured."}, "notes": ["BoltzTraP2 interpolated the bands from 1375 irreducible k-points. The sums over the Fermi surface are at 300 K, without spin–orbit coupling. The plasma frequency is Drude's, unscreened. All electrons are taken to have one mean free path λ, which isn't calculated. Correlations that make electrons heavier are left out."], "structure": {"cell": {"a": 6.718, "c": 5.515}, "sites": [["Hf", "8m", 0.1434, 0.3375, 0], ["Ga", "2a", 0, 0, 0.25], ["Sb", "2c", 0.5, 0.5, 0.25]], "relaxed_in": "r²SCAN", "starting_structure": "a calculated one from the Alexandria database"}, "values": {"plasma_frequency_eV": 3.19, "rms_fermi_velocity_1e5_m_per_s": 4.45, "resistivity_times_mean_free_path_1e-16_ohm_m2": 23.7, "lowest_plasma_frequency_eV": 2.47, "highest_plasma_frequency_eV": 4.29, "resistivity_times_mean_free_path_along_best_axis_1e-16_ohm_m2": 14.4, "resistivity_times_mean_free_path_along_worst_axis_1e-16_ohm_m2": 35.2}, "ground_state": {"method": "r²SCAN", "program": "dft", "energy_above_hull_meV_per_atom": 73, "magnetic_order": "none"}, "notes_on_the_results": {"notes": ["The plasma frequency is 2.47 eV in the ab plane and 4.29 along c, with a root mean square of 3.19. On their own k-mesh, these sums have 0.41 states per eV and atom at the Fermi level.", "The resistivity times λ is 35.2 × 10⁻¹⁶ Ω m² in the ab plane and 14.4 along c, with a harmonic mean of 23.7."]}, "run_times": {"this_property": ["r²SCAN single point with band energies (12 atoms, 160 k-points, bands at 42 k-points): 39 s on 4 vCPUs (Intel Xeon).", "r²SCAN single point with band energies, 8 runs (12 atoms, 160 k-points): from 12 s (bands at 90 k-points) to 1.8 min (bands at 1,375 k-points) on 16 vCPUs, summing to 6.1 min.", "BoltzTraP2, band interpolation and Boltzmann transport, 5 runs (12 atoms, 10 bands): from 3 s (42 irreducible k-points) to 14 s (1,375 irreducible k-points) on 4 vCPUs (AMD EPYC), summing to 29 s.", "Together these used 1.7 vCPU-hours."]}}